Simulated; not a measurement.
{"formula": "Pa2Se4Br", "space_group": "Ima2", "property": "magnetic ground state among collinear orders", "method": {"name": "r²SCAN+rVV10", "program": "dft", "known_error": "On compounds of Ce, Yb and the actinides in our tests, it told rightly whether a magnet has a net moment or is an antiferromagnet in 29 of 41, and gave moments to 30 of 43 that have no magnetic order. Its competing phases and elements may have used any of our builds. Put on one zero, their energies agreed within 0.13 meV per atom in nine of ten, but about one magnetic run in fifty ended in another state."}, "notes": ["The moments are spins alone, and a site's is that within a sphere whose radius is about 0.4 of its atom's shortest bond.", "A label such as Pa1 counts that element's sites, in the structure's order.", "The values with spin–orbit coupling rest on a further run, with no atom moved and the spins started along c. All the others leave it out.", "The polarisation is averaged over about 0.1 eV.", "Few compounds of Pa have been made, so a missing competing phase is likelier than usual.", "A partly filled 5f shell has several states in r²SCAN, and a calculation can end in one that is up to 0.1 eV per atom above the lowest, with another gap and another ranking of the magnetic orders.", "The moments on protactinium are the spins alone, without the orbital moment, which opposes the spin and is usually as large or larger. The real moments on protactinium, and their order, may be quite different, or they may vanish.", "r²SCAN+rVV10 can give a metal moments that are too large, or that the real one lacks, and can choose the wrong order."], "caution": "Some of these results are doubtful; see the notes after them.", "values": {"magnetic_order": "ferromagnetic", "kind_of_order_is_decided_in_this_method": false, "net_moment_μB_per_formula_unit": 1.0, "magnetisation_T": 0.059, "site_moments_μB": {"Pa1": 0.78, "Pa2": 0.15, "Se1": -0.03}, "spin_polarisation_at_fermi_level_percent": 100, "whole_band_gap_of_the_insulating_spin_eV": 1.2, "with_spin_orbit": {"sizes_of_spin_moments_μB": {"Pa": {"from": 0.11, "to": 0.67}}, "net_spin_moment_μB_per_formula_unit": 0.86}, "without_it_on_the_same_k_points": {"sizes_of_spin_moments_μB": {"Pa": {"from": 0.15, "to": 0.78}}, "net_spin_moment_μB_per_formula_unit": 1.0}, "list_of_orders": [{"order": "parallel spins", "energy_meV_per_magnetic_atom": 0}, {"order": "spins opposed in none of the Pa1–Pa1 pairs at 3.94 Å, none at 7.17 Å and all at 7.91 Å", "energy_meV_per_magnetic_atom": 2.7}, {"order": "spins opposed in none of the Pa1–Pa1 pairs at 3.94 Å, all at 7.17 Å and half at 7.91 Å", "energy_meV_per_magnetic_atom": 3.4}, {"order": "spins opposed in half of the Pa1–Pa1 pairs at 3.94 Å, none at 7.17 Å and half at 7.91 Å", "energy_meV_per_magnetic_atom": 32}, {"order": "spins opposed in all of the Pa1–Pa1 pairs at 3.94 Å, all at 7.17 Å and half at 7.91 Å", "energy_meV_per_magnetic_atom": 46}]}, "structure": {"cell": {"a": 7.878, "b": 14.106, "c": 7.167}, "sites": [["Pa", "4a", 0, 0, 0], ["Pa", "4b", 0.25, 0.1964, 0.4119], ["Se", "4b", 0.25, 0.0024, 0.292], ["Se", "4b", 0.25, 0.1095, 0.7708], ["Se", "8c", 0.0084, 0.2009, 0.1311], ["Br", "4b", 0.25, 0.6131, 0.2915]], "relaxed_in": "r²SCAN+rVV10", "starting_structure": "a calculated one from the Alexandria database"}, "ground_state": {"method": "r²SCAN+rVV10", "program": "dft", "energy_above_hull_meV_per_atom": 35}, "notes_on_the_results": {"notes": ["By their coarse meshes of k-points, the list's energies can be several meV off.", "The magnetic order is undecided, since the lowest states are too close to rank with confidence. One of them has opposed spins and no net moment, and the values are for another.", "This is the lowest state found from ten collinear starts. The list's distances and energies, per magnetic atom, are from rougher runs with fewer k-points, on the structure relaxed from parallel spins. With the full k-points, and relaxed only where that promised a gain, the best other state lies 2.6 meV per magnetic atom higher. The list leaves out further states, from +33 up. The atoms that count as magnetic here are half of the Pa.", "It is a half-metal, with its gap in the minority spin. r²SCAN puts the filled 5f levels of protactinium too high and the empty ones too low, which can close a gap, and then makes its magnetic order and spin polarisation unreliable.", "Spin–orbit coupling takes the ground state's density of states at the Fermi level from 0.25 to 0.48 per eV per atom."]}}